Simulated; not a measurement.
{"series": "decomposition of an adsorbed fragment, as the crystal changes (reaction: Al(CH₃)₂* → AlCH₃* + CH₃*; face: (110); cover of the other sites: none; site: two bonded surface atoms; group's atom: the anion; other atom's group: CH₃)", "what_changes": "the crystal", "about": "These values are gathered from the members' own records, and the series may have further members that aren't given here. A pair of members is compared in the methods that have both. The methods disagree on it if two put it in opposite orders, each by more than any stated margin, and it's otherwise too close to tell if one is within that margin. Signs are counted likewise. A percentage is null where the mean size is within the margin. Agreement between methods doesn't show that they're right.", "quantities": [{"quantity": "the barrier from the lowest earlier minimum on the surface to the saddle, in eV", "methods_and_checks": ["Plane-wave PAW DFT on slabs in the DFT code, with no zero-point terms. A learned potential proposed the structures, r²SCAN+rVV10 converged them, and any other method is a single point on those. This sort of step missed our check against measurements. Against a barrier that we estimated from the measured lifetime of SiH₃ on Si(001) and an assumed prefactor, with zero-point terms added and the lowest of our mechanisms, r²SCAN+rVV10 was 0.34 eV too low (36% of its size). On the same structures the error was 0.34 eV (37%) in HSE06-D3(BJ), 0.53 eV (56%) in rev-vdW-DF2, 0.40 eV (43%) in RPBE. RPBE has no dispersion term, so can put a state that dispersion binds, as it does a large adsorbed molecule, far too high. The methods' agreement is therefore also counted without it."], "members": [{"member": "AlAs, at two bonded surface atoms (Al–CH₃ and As–Al(CH₃)₂)", "note": "Its own record lists a doubt.", "r²SCAN+rVV10": 0.53, "HSE06-D3(BJ)": 0.59, "rev-vdW-DF2": 0.55, "RPBE": 0.57, "ωB97M-V": 0.5}, {"member": "GaAs, at two bonded surface atoms (Ga–CH₃ and As–Al(CH₃)₂)", "note": "Its own record lists a doubt.", "r²SCAN+rVV10": 0.5, "HSE06-D3(BJ)": 0.5, "rev-vdW-DF2": 0.54, "RPBE": 0.56, "ωB97M-V": 0.53}, {"member": "GaSb, at two bonded surface atoms (Ga–CH₃ and Sb–Al(CH₃)₂)", "note": "Its own record lists a doubt. ", "r²SCAN+rVV10": 0.58, "HSE06-D3(BJ)": 0.58, "rev-vdW-DF2": 0.64, "RPBE": 0.65, "ωB97M-V": 0.61}, {"member": "InAs, at two bonded surface atoms (In–CH₃ and As–Al(CH₃)₂)", "note": "Its own record lists a doubt.", "r²SCAN+rVV10": 0.88, "HSE06-D3(BJ)": 0.86, "rev-vdW-DF2": 0.86, "RPBE": 0.84, "ωB97M-V": 0.86}, {"member": "InP, at two bonded surface atoms (In–CH₃ and P–Al(CH₃)₂)", "note": "Its own record lists a doubt.", "r²SCAN+rVV10": 0.75, "HSE06-D3(BJ)": 0.73, "rev-vdW-DF2": 0.72, "RPBE": 0.69, "ωB97M-V": 0.73}], "agreement": {"margin": 0.03, "all methods but RPBE": {"on_each_member's_sign": {"agree": 5, "disagree": 0}, "on_each_pair's_order": {"agree": 8, "disagree": 0, "too_close_to_tell": 2}}, "all methods": {"on_each_member's_sign": {"agree": 5, "disagree": 0}, "on_each_pair's_order": {"agree": 8, "disagree": 0, "too_close_to_tell": 2}}, "HSE06-D3(BJ) against r²SCAN+rVV10": {"on_each_member's_sign": {"agree": 5, "disagree": 0}, "on_each_pair's_order": {"agree": 8, "disagree": 0, "too_close_to_tell": 2}, "mean_difference": 0.004, "mean_absolute_difference_as_percent_of_the_mean_size": 3.1, "mean_absolute_difference_in_changes_between_members_as_percent_of_their_mean_size": 18.4}, "rev-vdW-DF2 against r²SCAN+rVV10": {"on_each_member's_sign": {"agree": 5, "disagree": 0}, "on_each_pair's_order": {"agree": 9, "disagree": 0, "too_close_to_tell": 1}, "mean_difference": 0.014, "mean_absolute_difference_as_percent_of_the_mean_size": 5.2, "mean_absolute_difference_in_changes_between_members_as_percent_of_their_mean_size": 24.5}, "ωB97M-V against r²SCAN+rVV10": {"on_each_member's_sign": {"agree": 5, "disagree": 0}, "on_each_pair's_order": {"agree": 9, "disagree": 0, "too_close_to_tell": 1}, "mean_difference": -0.002, "mean_absolute_difference_as_percent_of_the_mean_size": 4.0, "mean_absolute_difference_in_changes_between_members_as_percent_of_their_mean_size": 17.3}, "RPBE against r²SCAN+rVV10": {"on_each_member's_sign": {"agree": 5, "disagree": 0}, "on_each_pair's_order": {"agree": 9, "disagree": 0, "too_close_to_tell": 1}, "mean_difference": 0.014, "mean_absolute_difference_as_percent_of_the_mean_size": 8.3, "mean_absolute_difference_in_changes_between_members_as_percent_of_their_mean_size": 36.7}}}, {"quantity": "the largest rise on the whole way from the reactants to the products, any desorption included, in eV", "methods_and_checks": ["Plane-wave PAW DFT on slabs in the DFT code, with no zero-point terms. A learned potential proposed the structures, r²SCAN+rVV10 converged them, and any other method is a single point on those. This sort of step missed our check against measurements. Against a barrier that we estimated from the measured lifetime of SiH₃ on Si(001) and an assumed prefactor, with zero-point terms added and the lowest of our mechanisms, r²SCAN+rVV10 was 0.34 eV too low (36% of its size). On the same structures the error was 0.34 eV (37%) in HSE06-D3(BJ), 0.53 eV (56%) in rev-vdW-DF2, 0.40 eV (43%) in RPBE. RPBE has no dispersion term, so can put a state that dispersion binds, as it does a large adsorbed molecule, far too high. The methods' agreement is therefore also counted without it."], "members": [{"member": "AlAs, at two bonded surface atoms (Al–CH₃ and As–Al(CH₃)₂)", "note": "Its own record lists a doubt.", "r²SCAN+rVV10": 0.53, "HSE06-D3(BJ)": 0.59, "rev-vdW-DF2": 0.55, "RPBE": 0.57, "ωB97M-V": 0.5}, {"member": "GaAs, at two bonded surface atoms (Ga–CH₃ and As–Al(CH₃)₂)", "note": "Its own record lists a doubt.", "r²SCAN+rVV10": 0.5, "HSE06-D3(BJ)": 0.5, "rev-vdW-DF2": 0.54, "RPBE": 0.56, "ωB97M-V": 0.53}, {"member": "GaSb, at two bonded surface atoms (Ga–CH₃ and Sb–Al(CH₃)₂)", "note": "Its own record lists a doubt. ", "r²SCAN+rVV10": 0.58, "HSE06-D3(BJ)": 0.58, "rev-vdW-DF2": 0.64, "RPBE": 0.65, "ωB97M-V": 0.61}, {"member": "InAs, at two bonded surface atoms (In–CH₃ and As–Al(CH₃)₂)", "note": "Its own record lists a doubt.", "r²SCAN+rVV10": 0.88, "HSE06-D3(BJ)": 0.86, "rev-vdW-DF2": 0.86, "RPBE": 0.84, "ωB97M-V": 0.86}, {"member": "InP, at two bonded surface atoms (In–CH₃ and P–Al(CH₃)₂)", "note": "Its own record lists a doubt.", "r²SCAN+rVV10": 0.75, "HSE06-D3(BJ)": 0.73, "rev-vdW-DF2": 0.72, "RPBE": 0.69, "ωB97M-V": 0.73}], "agreement": {"margin": 0.03, "all methods but RPBE": {"on_each_member's_sign": {"agree": 5, "disagree": 0}, "on_each_pair's_order": {"agree": 8, "disagree": 0, "too_close_to_tell": 2}}, "all methods": {"on_each_member's_sign": {"agree": 5, "disagree": 0}, "on_each_pair's_order": {"agree": 8, "disagree": 0, "too_close_to_tell": 2}}, "HSE06-D3(BJ) against r²SCAN+rVV10": {"on_each_member's_sign": {"agree": 5, "disagree": 0}, "on_each_pair's_order": {"agree": 8, "disagree": 0, "too_close_to_tell": 2}, "mean_difference": 0.004, "mean_absolute_difference_as_percent_of_the_mean_size": 3.1, "mean_absolute_difference_in_changes_between_members_as_percent_of_their_mean_size": 18.4}, "rev-vdW-DF2 against r²SCAN+rVV10": {"on_each_member's_sign": {"agree": 5, "disagree": 0}, "on_each_pair's_order": {"agree": 9, "disagree": 0, "too_close_to_tell": 1}, "mean_difference": 0.014, "mean_absolute_difference_as_percent_of_the_mean_size": 5.2, "mean_absolute_difference_in_changes_between_members_as_percent_of_their_mean_size": 24.5}, "ωB97M-V against r²SCAN+rVV10": {"on_each_member's_sign": {"agree": 5, "disagree": 0}, "on_each_pair's_order": {"agree": 9, "disagree": 0, "too_close_to_tell": 1}, "mean_difference": -0.002, "mean_absolute_difference_as_percent_of_the_mean_size": 4.0, "mean_absolute_difference_in_changes_between_members_as_percent_of_their_mean_size": 17.3}, "RPBE against r²SCAN+rVV10": {"on_each_member's_sign": {"agree": 5, "disagree": 0}, "on_each_pair's_order": {"agree": 9, "disagree": 0, "too_close_to_tell": 1}, "mean_difference": 0.014, "mean_absolute_difference_as_percent_of_the_mean_size": 8.3, "mean_absolute_difference_in_changes_between_members_as_percent_of_their_mean_size": 36.7}}}, {"quantity": "the reaction energy, in eV", "methods_and_checks": ["Plane-wave PAW DFT on slabs in the DFT code, with no zero-point terms. A learned potential proposed the structures, r²SCAN+rVV10 converged them, and any other method is a single point on those. This sort of step missed our check against measurements. Against a barrier that we estimated from the measured lifetime of SiH₃ on Si(001) and an assumed prefactor, with zero-point terms added and the lowest of our mechanisms, r²SCAN+rVV10 was 0.34 eV too low (36% of its size). On the same structures the error was 0.34 eV (37%) in HSE06-D3(BJ), 0.53 eV (56%) in rev-vdW-DF2, 0.40 eV (43%) in RPBE. RPBE has no dispersion term, so can put a state that dispersion binds, as it does a large adsorbed molecule, far too high. The methods' agreement is therefore also counted without it."], "members": [{"member": "AlAs, at two bonded surface atoms (Al–CH₃ and As–Al(CH₃)₂)", "note": "Its own record lists a doubt. In RPBE another of its products lies lower.", "r²SCAN+rVV10": 0.09, "HSE06-D3(BJ)": 0.05, "rev-vdW-DF2": 0.09, "RPBE": 0.21, "ωB97M-V": 0.11}, {"member": "GaAs, at two bonded surface atoms (Ga–CH₃ and As–Al(CH₃)₂)", "note": "Its own record lists a doubt.", "r²SCAN+rVV10": 0.29, "HSE06-D3(BJ)": 0.25, "rev-vdW-DF2": 0.31, "RPBE": 0.46, "ωB97M-V": 0.35}, {"member": "GaSb, at two bonded surface atoms (Ga–CH₃ and Sb–Al(CH₃)₂)", "note": "Its own record lists a doubt. ", "r²SCAN+rVV10": 0.4, "HSE06-D3(BJ)": 0.35, "rev-vdW-DF2": 0.38, "RPBE": 0.51}, {"member": "InAs, at two bonded surface atoms (In–CH₃ and As–Al(CH₃)₂)", "note": "Its value was withheld."}, {"member": "InP, at two bonded surface atoms (In–CH₃ and P–Al(CH₃)₂)", "note": "Its own record lists a doubt.", "r²SCAN+rVV10": 0.42, "HSE06-D3(BJ)": 0.39, "rev-vdW-DF2": 0.43, "RPBE": 0.52, "ωB97M-V": 0.46}], "agreement": {"margin": 0.03, "all methods but RPBE": {"on_each_member's_sign": {"agree": 4, "disagree": 0}, "on_each_pair's_order": {"agree": 5, "disagree": 0, "too_close_to_tell": 1}}, "all methods": {"on_each_member's_sign": {"agree": 4, "disagree": 0}, "on_each_pair's_order": {"agree": 5, "disagree": 0, "too_close_to_tell": 1}}, "HSE06-D3(BJ) against r²SCAN+rVV10": {"on_each_member's_sign": {"agree": 4, "disagree": 0}, "on_each_pair's_order": {"agree": 5, "disagree": 0, "too_close_to_tell": 1}, "mean_difference": -0.04, "mean_absolute_difference_as_percent_of_the_mean_size": 13.3, "mean_absolute_difference_in_changes_between_members_as_percent_of_their_mean_size": 5.5}, "rev-vdW-DF2 against r²SCAN+rVV10": {"on_each_member's_sign": {"agree": 4, "disagree": 0}, "on_each_pair's_order": {"agree": 5, "disagree": 0, "too_close_to_tell": 1}, "mean_difference": 0.0025, "mean_absolute_difference_as_percent_of_the_mean_size": 4.2, "mean_absolute_difference_in_changes_between_members_as_percent_of_their_mean_size": 11.8}, "ωB97M-V against r²SCAN+rVV10": {"on_each_member's_sign": {"agree": 3, "disagree": 0}, "on_each_pair's_order": {"agree": 3, "disagree": 0}, "mean_difference": 0.04, "mean_absolute_difference_as_percent_of_the_mean_size": 15.0, "mean_absolute_difference_in_changes_between_members_as_percent_of_their_mean_size": 12.1}, "RPBE against r²SCAN+rVV10": {"on_each_member's_sign": {"agree": 4, "disagree": 0}, "on_each_pair's_order": {"agree": 5, "disagree": 0, "too_close_to_tell": 1}, "mean_difference": 0.125, "mean_absolute_difference_as_percent_of_the_mean_size": 41.7, "mean_absolute_difference_in_changes_between_members_as_percent_of_their_mean_size": 20.0}}}]}